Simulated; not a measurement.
{"formula": "BaCaFeN2", "space_group": "C2/m", "property": "lattice thermal conductivity", "of": {"temperature_K": 600}, "method": {"name": "the phonons' Boltzmann equation with three-phonon, four-phonon and isotope scattering but none by spins, and wave-like tunnelling between branches, on forces from r²SCAN", "program": "The DFT code, phono3py 4.13 and FourPhonon 1.3, with our own scripts for the force constants", "known_error": "In our test of r²SCAN near 300 K on 7 crystals with such strongly damped phonons, it was typically a factor of 1.4 from the measured value, and mostly too low. None of those was a metal or a magnet, or held hydrogen."}, "notes": ["The crystal is taken as perfectly ordered, and any mixing of its elements on one kind of site, as in a solid solution, would usually lower the conductivity, and greatly if their masses differ widely.", "The conductivity is a mean over directions, for the perfect lattice as it is at 0 K, whether or not that survives to this temperature.", "The force constants were fitted to the forces in 70 randomly displaced supercells, with Born charges found by perturbation theory with PBEsol+U, on the crystal as relaxed in that, with a U of 3.5 eV on Fe.", "The forces are those of the antiferromagnetic state that was calculated, at 0 K. Heat that the spins carry is left out, and so is their scattering of phonons. That scattering would lower the lattice's part, above all where the spins are disordered. In our test at 300 K, MnF₂, MnO and MnTe, and NiO and Fe₂O₃ with a U, came out at 0.7 to 1.4 times their measured conductivities, but Cr₂O₃ at 3.4 times.", "The strongest bonds set the cubic forces' share, which says little of a loosely held atom.", "The carriers' medians are weighted by the heat that each mode carries, and that of the free path needn't be the product of the other two. These medians follow whichever modes still carry the heat, so more scattering can raise them.", "Branches are counted from the lowest at each wavevector.", "The phonons' mesh has 910 wavevectors, and a listed mode's share of the heat is that of all its equivalent wavevectors together. The modes nearest Γ also stand for the longer waves that the mesh misses, so their shares, and those of the lowest frequencies, depend on the mesh.", "Tunnelling between branches is in the conductivity, and is left out of the shares of the heat and of the medians.", "The heat capacity and the diffusivity too are the vibrations' alone.", "Wavevectors q are in the reciprocal axes of the conventional cell.", "The remaining notes are on the crystal's structure and ground state.", "r²SCAN can choose the wrong magnetic order, or give one to a crystal that really has none.", "r²SCAN puts the magnetic metals Cr, Fe and Co too low in energy beside many of their compounds, so this crystal's energy above the hull may be too high."], "caution": "Some of these results are doubtful; see the notes after them.", "structure": {"cell": {"a": 12.514, "b": 4.984, "c": 8.276, "beta": 130.36}, "sites": [["Ba", "4i", 0.0765, 0, 0.3562], ["Ca", "4i", 0.3089, 0, 0.1631], ["Fe", "4i", 0.3745, 0, 0.8845], ["N", "4i", 0.1919, 0, 0.784], ["N", "4i", 0.4917, 0, 0.8177]], "relaxed_in": "r²SCAN", "starting_structure": "a calculated one, made by putting other elements into a structure from the Materials Project or the Crystallography Open Database and relaxing it with the learned potential PET-OMat"}, "values": {"conductivity_W_per_m_K": 3.0, "conductivity_by_axis_W_per_m_K": {"a": 3.6, "b": 3.0, "c": 2.8}, "principal_conductivities_W_per_m_K": [2.3, 3.0, 3.6], "isotopically_pure_conductivity_W_per_m_K": 3.0, "conductivity_in_100_nm_grains_W_per_m_K": 2.0, "conductivity_by_axis_within_one_100_nm_grain_W_per_m_K": {"a": 2.6, "b": 2.0, "c": 1.9}, "frequency_below_which_heat_is_carried_in_100_nm_grains_cm-1": {"50%": 56, "90%": 128}, "percent_of_heat_by_the_lowest_three_branches_in_100_nm_grains": 76, "lattice_thermal_diffusivity_mm2_per_s": 1.5, "isochoric_heat_capacity_MJ_per_m3_K": 2.01, "heat_carriers": {"median_free_path_nm": 28, "median_speed_km_per_s": 2.3, "median_lifetime_ps": 10, "percent_of_heat_capacity_that_carries_half_the_heat": 0.84}, "frequency_below_which_heat_is_carried_cm-1": {"50%": 44, "90%": 103}, "percent_of_heat_by_frequency_cm-1": {"0 to 20": 18, "20 to 40": 27, "40 to 60": 24, "60 to 80": 14, "80 to 100": 6, "100 to 120": 3, "120 to 140": 2, "140 to 160": 1, "over 160": 4}, "percent_of_heat_by_branch": {"1": 33, "2": 28, "3": 23, "4": 4, "5": 2, "6": 2, "7 to 30": 9}, "modes_that_carry_the_most_heat": [{"branch": 1, "at": "q = (0, 1/13, 0)", "equivalent_wavevectors": 2, "frequency_cm-1": 12, "speed_km_per_s": 2.2, "lifetime_ps": 320, "percent_of_heat": 4.0}, {"branch": 2, "at": "q = (0, 1/13, 0)", "equivalent_wavevectors": 2, "frequency_cm-1": 12, "speed_km_per_s": 2.4, "lifetime_ps": 210, "percent_of_heat": 2.9}, {"branch": 3, "at": "q = (1/5, 0, −1/7)", "equivalent_wavevectors": 2, "frequency_cm-1": 30, "speed_km_per_s": 5.0, "lifetime_ps": 38, "percent_of_heat": 2.8}, {"branch": 1, "at": "q = (1/5, 0, 0)", "equivalent_wavevectors": 2, "frequency_cm-1": 16, "speed_km_per_s": 2.3, "lifetime_ps": 150, "percent_of_heat": 2.7}, {"branch": 1, "at": "q = (1/5, 0, −1/7)", "equivalent_wavevectors": 2, "frequency_cm-1": 14, "speed_km_per_s": 2.3, "lifetime_ps": 150, "percent_of_heat": 2.5}, {"branch": 2, "at": "q = (0, 0, 1/7)", "equivalent_wavevectors": 2, "frequency_cm-1": 17, "speed_km_per_s": 2.3, "lifetime_ps": 140, "percent_of_heat": 2.4}, {"branch": 3, "at": "q = (1/5, 1/13, −1/7)", "equivalent_wavevectors": 4, "frequency_cm-1": 37, "speed_km_per_s": 4.5, "lifetime_ps": 23, "percent_of_heat": 2.3}, {"branch": 3, "at": "q = (1/5, 1/13, 0)", "equivalent_wavevectors": 4, "frequency_cm-1": 39, "speed_km_per_s": 4.3, "lifetime_ps": 18, "percent_of_heat": 1.9}], "heat_capacity_weighted_anharmonic_linewidth_percent_of_frequency": 4.5, "cubic_forces_at_classical_thermal_displacements_percent_of_harmonic": 27, "four_phonon_percent_of_heat_carrying_phonons_scattering": 9, "tunnelling_percent_of_conductivity": 6}, "ground_state": {"method": "r²SCAN", "program": "dft", "energy_above_hull_meV_per_atom": 35, "magnetic_order": "antiferromagnetic"}, "notes_on_the_results": {"notes": ["The direction of the lowest principal value lies 5° from the normal to a and b.", "The conductivity would be 10% higher without four-phonon scattering, and 1% lower in the relaxation-time approximation.", "Our own correction for the longest sound waves, which phono3py's mesh samples poorly, gives 13% of the conductivity.", "The grains' walls are taken to scatter every phonon. The conductivity in grains includes 0.18 W/(m K) of tunnelling, which was calculated again with the walls' scattering added to the modes' widths. The values by axis within one grain include tunnelling.", "Tunnelling isn't calculated again for the mean values without four-phonon scattering and with one isotope of each element, but is held at 0.18 W/(m K).", "By the fitted force constants, the lowest optical mode at Γ is 76 cm⁻¹, moving the atoms mostly along b, with 80% of its kinetic energy on Ba; and the lowest mode of the waves that double the cell, at q = (0, 0, 1/2), is 45 cm⁻¹, moving the atoms mostly along a, with 33% of its kinetic energy on Ba, 30% on Fe, 22% on Ca and 15% on N. A mode can be low because its atoms are heavy, so these shares needn't show which atom is held most loosely.", "At 600 K its phonons are strongly damped. Heat then also shifts their frequencies, which is left out, and can change the value by a third or more.", "A separate calculation of its harmonic spectrum, by frozen waves, found no imaginary mode at its own wavevectors.", "The remaining notes are on the crystal's structure and ground state.", "Without a U, the gap in r²SCAN of a compound with moments on an open d shell can be several times too narrow."]}, "run_times": {"this_property": ["Drawing of randomly displaced supercells: 2 s on 4 vCPUs (AMD EPYC).", "r²SCAN single point, 74 runs (spin-polarised): from 26 s (60 atoms, 2×2×2 k-mesh) to 1.8 min (100 atoms, 9 k-points) on 16 vCPUs, summing to 60 min.", "PBEsol+U single point, 4 runs (20 atoms, spin-polarised): from 9 s (16 k-points, light settings) to 16 s (24 k-points) on 4 vCPUs (AMD EPYC), summing to 52 s.", "PBEsol+U single point (20 atoms, 96 k-points, spin-polarised): 14 s on 16 vCPUs (AMD EPYC).", "PBEsol+U search for the lowest filling of the orbitals, 2 runs (20 atoms, 12 k-points, spin-polarised, light settings): 9 to 16 s each on 4 vCPUs (AMD EPYC).", "PBEsol+U relaxation (20 atoms, 54 k-points, spin-polarised, 6 steps): 22 s on 16 vCPUs (AMD EPYC).", "PBEsol+U single point with band energies, 3 runs (20 atoms, 96 k-points, spin-polarised): from 19 s (bands at 15 k-points) to 26 s (bands at 69 k-points) on 16 vCPUs (AMD EPYC), summing to 69 s.", "PBEsol+U DFPT permittivity and Born charges with their ground state (20 atoms, 60 k-points, further k-points of its own for the field's response, spin-polarised): 2.0 min on 16 vCPUs (AMD EPYC).", "phono3py and FourPhonon, phonon Boltzmann transport with three-phonon scattering and randomly sampled four-phonon processes, after a fit of force constants to given forces (10 atoms, 910 three-phonon q-points): 11 min on 16 vCPUs (AMD EPYC).", "Together these used 20 vCPU-hours."]}}